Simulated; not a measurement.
{"formula": "Na(NH3)2NH2", "space_group": "C222_1", "property": "refractive index and optical absorption", "method": {"name": "r²SCAN+rVV10 by independent particles, moved to HSE06's gap, without excitons, local fields, phonons or spin–orbit coupling", "program": "dft", "known_error": "In our tests on 54 crystals with direct gaps over 1.2 eV, it missed the refractive index measured below the gap by 3% on average, while Abbe numbers were about a quarter too high, and absorption near the edge was often only half the measured."}, "notes": ["Local fields would lower the index and the absorption most for light polarised perpendicular to its chains.", "The remaining notes are on the crystal's structure and ground state.", "The gap in r²SCAN+rVV10 is typically 20 to 30% too narrow, by our tests."], "values": {"refractive_index_at_long_wavelengths": 1.57, "electronic_permittivity": 2.46, "refractive_index_at_589_nm": 1.59, "refractive_index_at_589_nm_by_polarisation": {"along a": 1.56, "along b": 1.65, "along c": 1.55}, "birefringence_at_long_wavelengths": 0.084, "birefringence_at_589_nm": 0.101, "abbe_number": 37, "onset_of_direct_absorption_at_1_per_μm_eV": 4.13, "onset_above_band_gap_eV": 0.08, "onset_of_direct_absorption_at_10_per_μm_eV": 6.68, "direct_absorption_at_589_nm_per_μm": 0, "efficiency_of_an_ideal_solar_cell_0.5_μm_thick_by_direct_absorption_percent": 0.0}, "structure": {"cell": {"a": 6.42, "b": 10.001, "c": 5.831}, "sites": [["Na", "4b", 0, 0.0694, 0.25], ["N", "4a", 0.718, 0, 0], ["N", "8c", 0.2276, 0.1716, 0.9559], ["H", "8c", 0.1229, 0.3506, 0.5012], ["H", "8c", 0.1177, 0.4924, 0.8646], ["H", "8c", 0.2213, 0.1475, 0.7856], ["H", "8c", 0.2176, 0.2741, 0.9652]], "relaxed_in": "r²SCAN+rVV10", "starting_structure": "a guess, made by putting other elements into another crystal's structure, and relaxing or resizing it with learned potentials"}, "ground_state": {"method": "r²SCAN+rVV10", "program": "dft", "energy_above_hull_meV_per_atom": 1, "magnetic_order": "none"}, "notes_on_the_results": {"notes": ["Every transition is moved up by 1.01 eV, which makes the least direct gap 4.11 eV, as in HSE06. The band gap in HSE06 is 4.05 eV, and without phonons nothing is absorbed between the two.", "The transition across r²SCAN+rVV10's least direct gap, at Γ, is allowed: its Kane energy 2|p|²/m is 1.55 eV, as a mean over polarisations (0.00 along a, 4.7 along b and 0.00 along c).", "Some polarisation reaches 1 per μm at 4.11 eV, and at 5.30 eV all of them do, a spread of 1.19 eV. By axis, it is first reached at 5.30 eV along a, 4.11 eV along b and 4.90 eV along c.", "Up to 11 eV, the mean ε₂, smoothed by 0.1 eV, has peaks of 1.6 at 7.4 eV, 2.3 at 9.6 eV and 1.9 at 10.2 eV.", "The onsets share the error of HSE06's gap. In our tests on crystals other than halides to which it gave 4 to 6 eV, HSE06 missed 14 measured band gaps by 0.4 eV on average, nearly always too narrow, and 28 edges of absorption by as much, either way."]}, "run_times": {"this_property": ["HSE06 single point with band energies (24 atoms, 36 k-points, bands at 4 k-points): 8 s on 16 vCPUs (Intel Xeon).", "r²SCAN+rVV10 single point with independent-particle optics (24 atoms, 105 k-points, 84 bands, k·p interpolation between the k-points): 45 s on 4 vCPUs (Intel Xeon).", "r²SCAN+rVV10 single point with independent-particle optics (24 atoms, 105 k-points, 1 k-point for the optics, 33 empty bands): 19 s on 4 vCPUs (Intel Xeon).", "Together these used 6.4 vCPU-minutes."]}}